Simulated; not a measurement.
{"formula": "C5H8BrIN2OS", "space_group": "P-1", "property": "electric field gradients and quadrupole couplings", "method": {"name": "r²SCAN+rVV10", "program": "dft", "known_error": "In our tests on 74 crystals, 83 quadrupole couplings of various elements lay typically 10% from the measured ones, and within 25% four times in five, though small ones can be far off."}, "notes": ["The gradients are for atoms at rest. Vzz is the tensor's principal value of largest size. A coupling is the size of eQVzz/h, for the isotope's tabulated quadrupole moment Q (Stone, IAEA, INDC(NDS)-0833, 2021). A site's number counts its element's sites in the structure's order.", "Spin–orbit coupling is left out, which can move the gradients at and beside I. In our tests it moved some heavy elements' by next to nothing, and Bi's in Bi₂Se₃ by over half.", "Our tests had no ²H, and no ¹⁴N in a molecule. Where water or a CH₃, NH₃ or NH₄ group turns, a measured coupling is an average, and can be far smaller.", "The remaining notes are on the crystal's structure and ground state.", "In a crystal of molecules, the gap in r²SCAN+rVV10 was typically 35 to 45% narrower than by G₀W₀ in our tests."], "values": {"sites": {"C1": {"Vzz_1e21_V_per_m2": 1.49, "asymmetry": 0.2}, "C2": {"Vzz_1e21_V_per_m2": 1.63, "asymmetry": 0.22}, "C3": {"Vzz_1e21_V_per_m2": 3.22, "asymmetry": 0.17}, "C4": {"Vzz_1e21_V_per_m2": 3.73, "asymmetry": 0.71}, "C5": {"Vzz_1e21_V_per_m2": 2.5, "asymmetry": 0.53}, "H1": {"Vzz_1e21_V_per_m2": 2.76, "asymmetry": 0.04, "isotope": "2H", "quadrupole_coupling_size_MHz": 0.191, "highest_NQR_line_MHz": 0.145}, "H2": {"Vzz_1e21_V_per_m2": 2.78, "asymmetry": 0.04, "isotope": "2H", "quadrupole_coupling_size_MHz": 0.192, "highest_NQR_line_MHz": 0.146}, "H3": {"Vzz_1e21_V_per_m2": 2.79, "asymmetry": 0.05, "isotope": "2H", "quadrupole_coupling_size_MHz": 0.193, "highest_NQR_line_MHz": 0.147}, "H4": {"Vzz_1e21_V_per_m2": 2.72, "asymmetry": 0.04, "isotope": "2H", "quadrupole_coupling_size_MHz": 0.188, "highest_NQR_line_MHz": 0.143}, "H5": {"Vzz_1e21_V_per_m2": 3.27, "asymmetry": 0.16, "isotope": "2H", "quadrupole_coupling_size_MHz": 0.226, "highest_NQR_line_MHz": 0.179}, "H6": {"Vzz_1e21_V_per_m2": 2.76, "asymmetry": 0.04, "isotope": "2H", "quadrupole_coupling_size_MHz": 0.191, "highest_NQR_line_MHz": 0.145}, "H7": {"Vzz_1e21_V_per_m2": 2.76, "asymmetry": 0.04, "isotope": "2H", "quadrupole_coupling_size_MHz": 0.191, "highest_NQR_line_MHz": 0.145}, "H8": {"Vzz_1e21_V_per_m2": 2.55, "asymmetry": 0.22, "isotope": "2H", "quadrupole_coupling_size_MHz": 0.177, "highest_NQR_line_MHz": 0.142}, "O": {"Vzz_1e21_V_per_m2": -13.7, "asymmetry": 0.22, "isotope": "17O", "quadrupole_coupling_size_MHz": 8.47, "highest_NQR_line_MHz": 2.52}, "N1": {"Vzz_1e21_V_per_m2": -7.21, "asymmetry": 0.26, "isotope": "14N", "quadrupole_coupling_size_MHz": 3.57, "highest_NQR_line_MHz": 2.91}, "N2": {"Vzz_1e21_V_per_m2": -5.93, "asymmetry": 0.54, "isotope": "14N", "quadrupole_coupling_size_MHz": 2.93, "highest_NQR_line_MHz": 2.59}, "S": {"Vzz_1e21_V_per_m2": 17.2, "asymmetry": 0.79, "isotope": "33S", "quadrupole_coupling_size_MHz": 28.9, "highest_NQR_line_MHz": 15.9}, "I": {"Vzz_1e21_V_per_m2": 157, "asymmetry": 0.02, "isotope": "127I", "quadrupole_coupling_size_MHz": 2606, "highest_NQR_line_MHz": 782}, "Br": {"Vzz_1e21_V_per_m2": 40.3, "asymmetry": 0.06, "Vzz_axis": "towards a neighbouring I", "isotope": "79Br", "quadrupole_coupling_size_MHz": 301, "highest_NQR_line_MHz": 151}}}, "structure": {"cell": {"a": 7.684, "b": 8.584, "c": 9.356, "alpha": 61.73, "beta": 89.25, "gamma": 66.43}, "sites": [["C", "2i", 0.0584, 0.4547, 0.3038], ["C", "2i", 0.0754, 0.2108, 0.9614], ["C", "2i", 0.1028, 0.62, 0.1774], ["C", "2i", 0.2675, 0.5478, 0.0981], ["C", "2i", 0.357, 0.6846, 0.2199], ["H", "2i", 0.0094, 0.395, 0.2412], ["H", "2i", 0.0587, 0.4856, 0.6422], ["H", "2i", 0.0377, 0.0982, 0.0535], ["H", "2i", 0.1287, 0.2697, 0.022], ["H", "2i", 0.1129, 0.7678, 0.3136], ["H", "2i", 0.1897, 0.1452, 0.9086], ["H", "2i", 0.186, 0.3358, 0.4026], ["H", "2i", 0.468, 0.4249, 0.9208], ["O", "2i", 0.2731, 0.467, 0.0196], ["N", "2i", 0.1879, 0.6934, 0.257], ["N", "2i", 0.4076, 0.5965, 0.1268], ["S", "2i", 0.5009, 0.767, 0.2676], ["I", "2i", 0.3454, 0.8706, 0.474], ["Br", "2i", 0.2234, 0.9694, 0.7108]], "relaxed_in": "r²SCAN+rVV10", "starting_structure": "a measured one from the Crystallography Open Database"}, "ground_state": {"method": "r²SCAN+rVV10", "program": "dft", "energy_above_hull_meV_per_atom": 192, "magnetic_order": "none"}, "notes_on_the_results": {"notes": ["By Löwdin's projections, Br's p orbital along the axis of Vzz holds 1.57 electrons, and the two across it 1.96 each on average. These counts move charge from anions to cations, so they compare only between sites with like neighbours, and to about 0.03 electron. In our tests such counts followed large changes of a gradient, but not always those of about 10%."]}, "run_times": {"this_property": ["r²SCAN+rVV10 single point with electric field gradients (38 atoms, 80 k-points): 19 s on 16 vCPUs (Intel Xeon).", "r²SCAN+rVV10 single point (38 atoms, 80 k-points): 39 s on 16 vCPUs (Intel Xeon).", "Together these used 15 vCPU-minutes."]}}